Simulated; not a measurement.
{"formula": "C32H28Cl2CuN4O2", "space_group": "P-1", "property": "refractive index and optical absorption", "method": {"name": "r²SCAN+rVV10 by independent particles, moved to HSE06's gap, without excitons, local fields, phonons or spin–orbit coupling", "program": "dft", "known_error": "We have no test on magnets, and in our tests on 54 other crystals with direct gaps over 1.2 eV, it missed the refractive index measured below the gap by 3% on average."}, "notes": ["In a magnet one shift for all transitions is crude, and those within an ion's own shell, which colour many such crystals, are missing. Local fields, which are strong in a molecule or a molecular ion, would lower the index most along its bonds, and can halve the birefringence, though they hardly changed a carbonate's.", "The onsets share the error of HSE06's gap. In our tests on nine magnetic oxides of copper, HSE06's gap was always wider than the measured one, by 1.4 eV on average.", "Coordinates of k are in the reciprocal axes of the conventional cell.", "The remaining notes are on the crystal's structure and ground state.", "r²SCAN binds monovalent Cu in halides too weakly against divalent Cu and the metal, by 0.3 to 0.5 eV for each Cu atom in our tests against measurement. So it makes the real CuCl, CuBr and CuI unstable, and halides with less Cu too stable.", "Without a U, the gap in r²SCAN+rVV10 of a compound with moments on an open d shell can be several times too narrow.", "r²SCAN+rVV10 can choose the wrong magnetic order, or give one to a crystal that really has none."], "caution": "The crystal's structure or ground state is in some doubt; see the notes after the results.", "values": {"refractive_index_at_long_wavelengths": 1.84, "electronic_permittivity": 3.38, "refractive_index_at_589_nm": 1.91, "refractive_index_at_589_nm_by_polarisation": {"at 39° from a": 1.73, "at 32° from c": 1.96, "at 53° from a": 2.03}, "birefringence_at_long_wavelengths": 0.247, "birefringence_at_589_nm": 0.302, "abbe_number": null, "onset_of_direct_absorption_at_1_per_μm_eV": 2.93, "onset_above_band_gap_eV": 0.45, "onset_of_direct_absorption_at_10_per_μm_eV": 3.41, "direct_absorption_at_589_nm_per_μm": 0, "efficiency_of_an_ideal_solar_cell_0.5_μm_thick_by_direct_absorption_percent": 6.2}, "structure": {"cell": {"a": 8.703, "b": 8.943, "c": 9.635, "alpha": 75.11, "beta": 67.39, "gamma": 79.73}, "sites": [["N", "2i", 0.0983, 0.8233, 0.1261], ["N", "2i", 0.2016, 0.5333, 0.9148], ["H", "2i", 0.0586, 0.2451, 0.3524], ["H", "2i", 0.1011, 0.2689, 0.5881], ["H", "2i", 0.1449, 0.5463, 0.7226], ["H", "2i", 0.1882, 0.3522, 0.8197], ["H", "2i", 0.1873, 0.8736, 0.6224], ["H", "2i", 0.2618, 0.5628, 0.3478], ["H", "2i", 0.3532, 0.4704, 0.7069], ["H", "2i", 0.3464, 0.9519, 0.1297], ["H", "2i", 0.393, 0.2492, 0.9485], ["H", "2i", 0.3777, 0.1857, 0.4803], ["H", "2i", 0.3964, 0.9646, 0.3642], ["H", "2i", 0.4232, 0.7554, 0.6369], ["H", "2i", 0.4261, 0.371, 0.4728], ["H", "2i", 0.5009, 0.1587, 0.1625], ["Cu", "1a", 0, 0, 0], ["C", "2i", 0.0062, 0.7829, 0.4041], ["C", "2i", 0.0315, 0.795, 0.5344], ["C", "2i", 0.1194, 0.6725, 0.9444], ["C", "2i", 0.1208, 0.8399, 0.2596], ["C", "2i", 0.1451, 0.692, 0.0856], ["C", "2i", 0.1712, 0.8612, 0.5201], ["C", "2i", 0.2223, 0.4716, 0.7835], ["C", "2i", 0.2334, 0.5492, 0.1385], ["C", "2i", 0.2599, 0.9082, 0.2439], ["C", "2i", 0.2702, 0.4588, 0.0277], ["C", "2i", 0.2858, 0.9159, 0.3754], ["C", "2i", 0.2904, 0.4949, 0.2612], ["C", "2i", 0.3651, 0.3181, 0.0342], ["C", "2i", 0.3848, 0.3518, 0.2714], ["C", "2i", 0.4224, 0.2674, 0.1565], ["C", "2i", 0.4445, 0.2856, 0.4035], ["O", "2i", 0.0381, 0.764, 0.8756], ["Cl", "2i", 0.261, 0.0541, 0.8275]], "relaxed_in": "r²SCAN+rVV10", "starting_structure": "a measured one from the Crystallography Open Database"}, "ground_state": {"method": "r²SCAN+rVV10", "program": "dft", "energy_above_hull_meV_per_atom": 204, "magnetic_order": "ferromagnetic", "kind_of_order_is_decided_in_this_method": false}, "notes_on_the_results": {"notes": ["Every transition is moved up by 1.16 eV, which makes the least direct gap 2.52 eV, as in HSE06. The band gap in HSE06 is 2.48 eV, and without phonons nothing is absorbed between the two.", "The transition across r²SCAN+rVV10's least direct gap, at the zone-boundary point k = (0, 0.5, 0), is weak: its Kane energy 2|p|²/m is 0.01 eV, as a mean over polarisations. The first transition at that point whose mean Kane energy is 1 eV or more lies 1.67 eV higher.", "Direct absorption that is under 1 per μm, but can still matter in a thick piece, begins at the least direct gap of 2.52 eV.", "Some polarisation reaches 1 per μm at 2.55 eV, and at 3.56 eV all of them do, a spread of 1.01 eV. The first polarisation lies at 51° from c and the last at 51° from a, 47° apart. In between, the strongest absorption falls back to 0.06 per μm, at 2.75 eV.", "Up to 10 eV, the mean ε₂, smoothed by 0.1 eV, has 5 peaks, of which the lowest in energy and the most prominent are 1.1 at 3.5 eV, 2.7 at 4.4 eV, 2.7 at 5.4 eV and 5.1 at 6.3 eV.", "The mean index rises by 0.0852 from 656 to 486 nm, for an Abbe number of 10.7, which doesn't count, since the crystal absorbs at or near those wavelengths.", "Sunlight (AM1.5G) offers 6.5 mA/cm² above the band gap of 2.48 eV, of which a film 500 nm thick on a mirror, with no reflection at its front, absorbs 3.1. With only the radiative loss of a perfect absorber with that gap, a film's efficiency would be 6.2%.", "The remaining notes are on the crystal's structure and ground state.", "The magnetic order is undecided, since the lowest states are too close to rank with confidence. The spins lie 8.7 Å or more apart and hardly couple, so they would be paramagnetic at all but the lowest temperatures."]}, "run_times": {"this_property": ["HSE06 single point with band energies (69 atoms, 12 k-points, bands at 7 k-points, spin-polarised): 99 s on 32 vCPUs (Intel Xeon).", "r²SCAN+rVV10 single point with independent-particle optics (69 atoms, 72 k-points, 275 bands, k·p interpolation between the k-points, spin-polarised): 5.5 min on 16 vCPUs (Intel Xeon).", "r²SCAN+rVV10 single point with independent-particle optics (69 atoms, 72 k-points, 1 k-point for the optics, 82 empty bands, spin-polarised): 3.8 min on 16 vCPUs (Intel Xeon).", "Together these used 3.4 vCPU-hours."]}}